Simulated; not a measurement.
{"step": "Ru(cod)(CO)3* + O* → Ru(CO)3* + cyclo[CH(O)CH2CH2CHCHCH2CH2CH]*", "covered_by": "O*, 12 in the cell, or 7.5 a nm²", "abbreviations": {"cod": "1,5-cyclooctadiene, C8H12"}, "face": "Ru(0001)", "about": "Part of a network of reactions for the thermal atomic layer deposition of Ru on itself. The slab was cut from the crystal at rev-vdW-DF2's lattice (a = 2.711, c = 4.276 Å), and is 6.4 Å thick, with its lowest 50% of atoms held. In rev-vdW-DF2's tests of this slab with Cl, CO and an adatom, a finer k-mesh than the energies' moved an energy of adsorption by up to 0.01 eV (0.5%), a wider cell (where the site was the same) by 0.01 eV (0.6%), and more held layers by 0.07 eV (3.3%), where the percentages are of those energies' mean size.", "method": "Plane-wave PAW DFT in our DFT code. rev-vdW-DF2 made the structures and vibrations, from starts that learned potentials proposed, and r²SCAN+rVV10, optB88-vdW and RPBE are single points on those structures. optB88-vdW is close kin to rev-vdW-DF2, so their agreement shows little. RPBE has no dispersion, so it binds large fragments too weakly, to the slab and to each other. A star marks what is adsorbed. Energies are electronic, with no zero-point energy unless they say so. PET-MAD ran with D3 dispersion. The slab is Ru100, with its lowest 50 atoms held, in a cell of 1.59 nm² by 27.5 Å, with a dipole correction. Its k-mesh is 2×2 shifted for structures and 3×3 shifted for energies, which are extrapolated from a Gaussian smearing of 0.2 eV. Each energy had a search for lower electronic states. rev-vdW-DF2's also tested for a magnet, and the other methods have spin only where it found one. In a bond or a structure the slab's atoms are marked (s) and the layer's (l), and z is from the slab's highest atom under the layer alone. Atoms count as bonded within 1.22 times the sum of their covalent radii plus 0.1 Å, and hollows of different stacking aren't told apart. Wavenumbers are with the slab held still, so by the reduced mass the stretch of a bond to one of its atoms is too low, by up to about half where that atom is much the lighter. The layer is held still too, so the stretch of a heavy atom's bond to one of its light atoms can be several times too low. The layer's copies are spectators, and whatever the equation names is added to them. Every structure has that same count, which stay whole on the slab but are arranged anew, and its energy is taken against the layer alone, as its own search arranged it, which needn't be the lowest way. What is added can squeeze the spectators into the rest of a small cell, which can cost more than on a wide face at this coverage. Only a metal atom that is added, bare or in a complex, may bond to spectators, and not if one of its ligands is their like. Any other bond to one counts as another species, and so as another step. Whether such a layer would form, or last at a process's temperature, isn't tested here. Each reactant and product is at its lowest found, in a cell of its own with the whole layer. But Ru(cod)(CO)3* was sought by landing the free molecule, so a lower form may lie behind a barrier. A path may pass through such a form, and the values still count from the given one.", "the_layer_alone_in_rev-vdW-DF2": {"copies_by_their_bonds": {"O to 3 Ru": 12}}, "search": "The learned potential PET-MAD began 64 scans, and refined the lowest. Another search began from a low pose of Ru(cod)(CO)3* that DFT had relaxed. DFT tried only the lowest few paths, and a lower one may exist. Moves between sites, of the spectators too, are taken to be faster than the step.", "known_errors": ["Against 15 barriers of small molecules on Ru, Rh, Ir and NiAl, derived from measurements (three are those of functionals that match molecular beams, one of them RPBE), the mean absolute error was 0.41 eV (46% of the mean size) in rev-vdW-DF2, 0.50 (55%) in r²SCAN+rVV10, 0.35 (39%) in optB88-vdW and 0.16 (18%) in RPBE. On average rev-vdW-DF2 put the 7 from the gas 0.56 eV (77%) too low, the 5 splittings on the surface 0.29 eV (31%) too low and the 3 recombinations 0.28 eV (22%) too high. In rev-vdW-DF2, 29 differences between them of over 0.2 eV (0.87 on average) were 58% off, and 86% had the right sign. So rev-vdW-DF2 missed our pass mark (0.2 eV and 25%, with differences under 50% off and 85% right in sign). RPBE met it. Trends between faces are barely tested. No measured case had a halogen, a precursor or a large ligand, or was on Mo or a silicide.", "In all 26 whole reactions that were checked against tabulated enthalpies (of metal halides, carbonyls and RuO₄), all four methods put the way from the gaseous precursor to the film too far uphill, by a mean 1.6 to 1.9 eV a molecule (47% to 57% of the mean size). Their spread doesn't show this error, and how it's shared among the steps is unknown.", "That check is of clean faces. Among spectators only two values were checked, water's binding among O on Ru and CO's barrier to burning among O on Rh (with 0.44 of a layer, against the measured 0.5), and the mean absolute error was 0.18 eV (20% of the mean size) in rev-vdW-DF2, 0.33 (37%) in r²SCAN+rVV10, 0.18 (21%) in optB88-vdW and 0.27 (30%) in RPBE. These are too few for a pass.", "A lower arrangement may exist. A fragment that is no step's reactant has seldom had such a start.", "Of 161 random states and tops on covered faces, a search twice as long from another seed found one lower by over 0.1 eV for 29 (18%), by 1.12 eV at most, and only a higher one for 25. It found one for 1 of the 2 that had none.", "In 14 random cases with no spin in the narrower cells, VASP's r²SCAN+rVV10 gave the saddles' heights over their two ends within 0.008 eV of this program's on average (1.0% of their mean size), and 0.04 eV at worst."], "outcome": "On the lowest proposed path DFT couldn't converge this step's saddle, so the barrier is only an estimate, which may be too high or too low. The top is no stationary point: DFT relaxed it with its reacting coordinates held where PET-MAD's path was highest, and with springs on any other bond within the adsorbate that was about to part. Its distances from the slab were held too, as a first relaxation slid away from that point or was otherwise unsound. ", "in_rev-vdW-DF2": {"apart": {"Ru(cod)(CO)3*": "Ru to 2 Ru; C to 3 Ru; C to 2 Ru (×2); O to 1 Ru", "O*": "O to 3 Ru"}, "at_the_top": {"bonds_to_the_slab_Å": {"Ru1–Ru(s)": [2.47, 2.69, 2.72], "C22–Ru(s)": [2.14], "C24–Ru(s)": [2.07, 2.19, 2.35], "O25–Ru(s)": [2.19], "O28–Ru(s)": [2.1, 2.17]}, "own_bonds_Å": {"C2–C4": 1.34, "C4–C6": 1.5, "C6–C9": 1.53, "C9–C12": 1.57, "C12–C14": 1.48, "C14–C16": 1.48, "C2–C19": 1.51, "C16–C19": 1.55, "Ru1–C22": 1.98, "C22–O23": 1.18, "Ru1–C24": 2.06, "C24–O25": 1.24, "Ru1–C26": 1.94, "C26–O27": 1.15, "C12–O28": 1.38}, "bader_charge_e": -0.73, "bader_charges_e": {"Ru1": 0.44, "C2": -0.06, "C4": -0.03, "C6": 0.06, "C9": 0.03, "C12": 0.54, "C14": -0.02, "C16": 0.05, "C19": 0.05, "C22": 0.76, "O23": -1.07, "C24": 0.42, "O25": -1.05, "C26": 0.89, "O27": -1.09, "O28": -1.04}, "work_function_eV": {"the_layer_alone": 6.06, "with_it": 4.92}, "moment_of_the_cell_μB": 0.46, "wavenumbers_cm-1": "15i 13 28 47 50 59 72 88 105 110 123 148 168 177 193 199 227 233 267 275 287 314 332 334 340 348 373 406 410 439 441 469 489 504 579 642 666 716 755 784 844 872 881 951 967 971 1012 1042 1058 1091 1113 1115 1159 1169 1182 1217 1234 1259 1273 1307 1319 1333 1374 1390 1420 1422 1436 1470 1476 1653 1796 1970 2686 2917 2924 2952 2962 2975 2997 3023 3026 3031 3045 3054", "to_the_nearest_spectators_Å": ["H11–O(l) 2.36", "H13–O(l) 2.67", "H15–O(l) 2.67"]}}, "notes": ["Some of the clean face's values are from a cell of another width.", "The clean face's top is no saddle."], "notes_on_the_results": {"doubts": ["Ru(cod)(CO)3* has a ligand that touches its Ru only by another atom than the usual C, which is 2.66 Å away.", "Ru(cod)(CO)3* has a ligand that touches its Ru only by another atom than the usual C, which is 2.79 Å away.", "Ru(cod)(CO)3* on the clean face has a ligand that touches its Ru only by another atom than the usual C, which is 2.65 Å away.", "Ru(cod)(CO)3* on the clean face has a ligand that touches its Ru only by another atom than the usual C, which is 2.76 Å away."]}, "run_times": ["a search for a fragment's layers with the learned potential PET-MAD (137 atoms): 3,325 s on 16 vCPUs (AMD EPYC).", "anneals by molecular dynamics, and relaxations with a learned potential, and not DFT (112 atoms): 113 s on one shared H100.", "relaxations with a learned potential, and not DFT (112 atoms): 1 s on one shared H100.", "rev-vdW-DF2 relaxation of a slab in our DFT code, 4 runs (112 atoms): 83 to 99 s each on 16 vCPUs (AMD EPYC).", "rev-vdW-DF2 single point on a slab in our DFT code, with a search for lower electronic states, 3 runs (112 atoms): 66 to 700 s each on 16 vCPUs (AMD EPYC).", "a search for a fragment's poses with the learned potential PET-MAD (127 atoms): 1,693 s on 16 vCPUs (Intel Xeon).", "a search for a step's saddles with the learned potential PET-MAD, 3 runs (128 to 140 atoms): 4,084 to 7,475 s each on 16 vCPUs (AMD EPYC, Intel Xeon).", "a search for a fragment's poses among spectators with the learned potential PET-MAD (139 atoms): 1,129 s on 16 vCPUs (AMD EPYC).", "rev-vdW-DF2 search for a saddle and its ends in our DFT code, with the learned potential PET-MAD choosing the steps (140 atoms): 37,856 s on 16 vCPUs (Intel Xeon).", "r²SCAN+rVV10 single point on a slab in our DFT code, with a search for lower electronic states (112 atoms): 411 s on 16 vCPUs (AMD EPYC).", "optB88-vdW single point on a slab in our DFT code, with a search for lower electronic states (112 atoms): 93 s on 16 vCPUs (AMD EPYC).", "RPBE single point on a slab in our DFT code, with a search for lower electronic states (112 atoms): 111 s on 16 vCPUs (AMD EPYC).", "rev-vdW-DF2 relaxation of a held top in our DFT code, with the learned potential PET-MAD choosing the steps, 2 runs (140 atoms): 559 to 1,052 s each on 16 vCPUs (AMD EPYC, Intel Xeon).", "a run of our DFT code that needed more memory (140 atoms): 4,329 s on 16 vCPUs (Intel Xeon).", "rev-vdW-DF2 search for a saddle and its ends in our DFT code, with the learned potential PET-MAD choosing the steps (140 atoms): 7,294 s on 32 vCPUs (Intel Xeon).", "rev-vdW-DF2 single point on a slab in our DFT code, with a search for lower electronic states (140 atoms): 831 s on 32 vCPUs (AMD EPYC).", "r²SCAN+rVV10 single point on a slab in our DFT code, with a search for lower electronic states (140 atoms): 527 s on 32 vCPUs (AMD EPYC).", "optB88-vdW single point on a slab in our DFT code, with a search for lower electronic states (140 atoms): 380 s on 32 vCPUs (AMD EPYC).", "RPBE single point on a slab in our DFT code, with a search for lower electronic states (140 atoms): 340 s on 32 vCPUs (AMD EPYC).", "rev-vdW-DF2 force constants of an adsorbate by finite differences in our DFT code, 5 runs (140 atoms): 2,587 to 6,207 s each on 16 vCPUs (AMD EPYC, AMD EPYC 9755, Intel Xeon)."]}